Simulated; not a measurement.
{"capacitor": "A film of tetragonal (P4mm) KNbO₃ (001), 16 cation planes thick, ending in NbO₂ below and KO above, at the polar bulk's lattice, between Rh(001) electrodes", "model": "It's a periodic stack at 0 K, which starts as one domain with abrupt, coherent interfaces, though the search may move their outermost anions. One slab of the electrode joins the film's top to the next image's bottom, which shorts the capacitor. The cell's area is 15.8 Å², each plane has 1 of the film's cations, and the electrodes are strained onto it. All but three planes at each face of the film move sideways as one, so in its middle the octahedra can't tilt, nor the film polarise in its plane. Each electrode is centred on the fourfold axis of a simple perovskite's cell, and the stack is held to whatever symmetry it has.", "method": "Plane-wave PAW DFT in VASP 6.6.1 at 520 eV, with 9 irreducible k-points, Gaussian smearing of 0.15 eV and no spin. For each face the learned potential PET-MAD proposed structures, from the registries that keep a simple perovskite's fourfold axis, at one orientation of the electrode. Where it found several low ones, they were ranked by three DFT steps each, in a film of 9 cation planes whose middle was held as in the bulk. The whole stack's atoms and its third cell vector were then relaxed in r²SCAN+rVV10, with PET-MAD proposing the steps. Every other method is a single point on that structure. A barrier is the distance from the Fermi level to the film's band edge, extrapolated to its outermost cations along the straight line of the electrostatic potential at its middle's atoms, whose slope is the field. In a polar (001) fluorite that line is fitted with a tail from each face, which falls to 31% a plane, so its field is the one that the middle would have without the faces' distortions. r²SCAN+rVV10's edges are those of a crystal that repeats the film's middle, on a Γ-centred mesh and without spin–orbit coupling. Each other method's edges are those, moved by its difference from r²SCAN+rVV10 in the bulk. r²SCAN+rVV10, PBEsol, LDA and RPBE, whose gaps are too small, are each self-consistent in the whole stack, as is TASK, whose gap is wider. The values with HSE06's edges keep r²SCAN+rVV10's potential and Fermi level in the stack. The polarisation is the Berry phase of the crystal that repeats the middle, and the displacement field adds the electrons' response to the film's field, by PBEsol's optical permittivity. A layer's offset is null where it lacks a fifth or more of the bulk's anions. A contact is a pair within 1.2 times the sum of its covalent radii, and isn't a bond where anions lie between two metals.", "known_errors": "These ideal interfaces miss our marks against measured ones, which are rough, oxidised and full of defects. Our 52 barriers with HSE06's edges are a mean of 0.6 eV (28%) off, counting three that we couldn't calculate as wholly wrong, and their changes between electrodes 0.47 eV (94%), with 71% of signs right. In GaN the Fermi level always came out too near the valence band, by up to 1.2 eV. In our own tests, HSE06 in the whole stack differed from its edges alone by a mean of 0.15 eV, and by up to 0.7 (25%). An electrode twice as thick moved two stacks' barriers by up to 0.07 eV (3%), and Quantum ESPRESSO matched VASP's PBEsol barriers to a mean of 0.01 eV (under 1%). The barriers' changes on switching also miss our mark. Eight are a mean of 0.7 eV (130%) from measured ones, which is worse than guessing no change. SrRuO₃'s screening length on BaTiO₃ is 2.1 and 3.4 times two measured ones. An electrode twice as thick moved two stacks' changes by 0.05 eV (14 and 10%). Faces of nearly the same energy can have very different barriers, and the search can miss a lower one. Between HfO₂, Hf₀.₅Zr₀.₅O₂ and ZrO₂ on one electrode, beyond the usual shift between those films, 30% of the barriers differed by over 0.25 eV (14% of their mean), and the worst by 2.5 eV, which can reverse the change on switching. So such a difference may come from the face that was found, and not from the film or electrode.", "numerical_checks": {"polarised_upwards": "The relaxation took 5 DFT points, and left a largest force of 0.029 eV/Å. A single point with spin ended with moments of up to 0.58 µB, on Rh, and an energy 0.010 eV a cell lower. A finer k-mesh moves PBEsol's barriers by up to 0.060 eV (3.9% of its gap), and the voltage across the film from -0.139 to -0.087 V (by 37%). Spin moves r²SCAN+rVV10's barriers by up to 0.020 eV (1.0% of its gap), and the voltage across the film from -0.132 to -0.141 V (by 7%).", "polarised_downwards": "The relaxation took 8 DFT points, and left a largest force of 0.031 eV/Å. A single point with spin ended with moments of up to 0.59 µB, on Rh, and an energy 0.011 eV a cell lower. A finer k-mesh moves PBEsol's barriers by up to 0.053 eV (3.4% of its gap), and the voltage across the film from -0.118 to -0.074 V (by 37%). Spin moves r²SCAN+rVV10's barriers by up to 0.025 eV (1.2% of its gap), and the voltage across the film from -0.091 to -0.114 V (by 25%)."}, "doubts": ["Some of these results are doubtful; see the notes after them."], "the_film's_bulk": {"lattice": "stress-free", "atoms_in_its_cell": 5, "that_cell's_r²SCAN+rVV10_edges_A": [3.97, 3.97, 4.063], "angles_deg": [90.0, 90.0, 90.0], "gaps_eV": {"r²SCAN+rVV10": 1.98, "PBEsol": 1.55, "LDA": 1.53, "RPBE": 1.64, "TASK": 2.44, "HSE06": 2.91}, "the_polar_phase's_r²SCAN+rVV10_polarisation_across_the_film_uC_per_cm2": 37.8, "its_PBEsol_optical_permittivity": 5.02}, "the_electrodes": {"crystal": "fcc Rh", "face": "Rh(001)", "r²SCAN+rVV10_bulk_a_b_c_A": [3.795, 3.795, 3.795], "principal_strains_to_fit_the_film_percent": [4.6, 4.6], "atomic_planes": 5, "atoms_in_its_first_plane": {"Rh": 2}}, "polarised_upwards": {"outcome": "It stays polar, with 95% of the bulk's polarisation across its middle.", "between_the_outermost_cation_planes_A": 30.1, "barriers_at_the_bottom_and_top_eV": {"HSE06's edges on r²SCAN+rVV10's line-up": {"for_electrons": [0.4, 0.27], "for_holes": [2.51, 2.64]}, "r²SCAN+rVV10": {"for_electrons": [0.18, 0.05], "for_holes": [1.8, 1.94]}, "PBEsol": {"for_electrons": [0.06, -0.08], "for_holes": [1.49, 1.63]}, "LDA": {"for_electrons": [0.04, -0.11], "for_holes": [1.49, 1.63]}, "RPBE": {"for_electrons": [0.09, -0.06], "for_holes": [1.55, 1.7]}, "TASK": {"for_electrons": [0.34, 0.16], "for_holes": [2.11, 2.28]}, "PBEsol_on_a_finer_k-mesh": {"for_electrons": [0.06, -0.02], "for_holes": [1.49, 1.57]}, "r²SCAN+rVV10_with_spin": {"for_electrons": [0.17, 0.03], "for_holes": [1.81, 1.95]}}, "upward_field_in_the_film_MV_per_cm": {"r²SCAN+rVV10": -0.4, "PBEsol": -0.5, "LDA": -0.5, "RPBE": -0.5, "TASK": -0.6}, "r²SCAN+rVV10_in_the_middle": {"upward_polarisation_of_its_structure_at_no_field_uC_per_cm2": 36.1, "upward_displacement_field_uC_per_cm2": 35.9, "strain_across_the_film_percent": -0.1}, "r²SCAN+rVV10_cation_planes_from_the_bottom": {"height_A": [0.0, 2.03, 4.08, 6.05, 8.14, 10.1, 12.2, 14.16, 16.26, 18.22, 20.31, 22.27, 24.37, 26.31, 28.43, 30.1], "cations'_offset_above_their_layer's_anions_A": [0.05, 0.14, 0.15, 0.11, 0.15, 0.1, 0.15, 0.1, 0.15, 0.1, 0.15, 0.1, 0.15, 0.08, 0.17, -0.2], "that_offset_in_the_bulk_A": [0.16, 0.11, 0.16, 0.11, 0.16, 0.11, 0.16, 0.11, 0.16, 0.11, 0.16, 0.11, 0.16, 0.11, 0.16, 0.11], "states_at_the_Fermi_level_per_eV_and_cation": [0.14, 0.0038, 0.0065, 0.00013, 0.0005, 6.5e-06, 5.4e-05, 6.9e-07, 4.6e-05, 1.3e-06, 0.00039, 1.3e-05, 0.004, 0.00035, 0.058, 0.045], "cations'_mean_Bader_charge_e": [2.57, 0.84, 2.84, 0.83, 2.85, 0.83, 2.85, 0.83, 2.85, 0.83, 2.85, 0.83, 2.85, 0.83, 2.8, 0.78]}, "r²SCAN+rVV10_interfaces": {"bottom": {"outermost_cations_to_the_electrode's_first_plane_A": 2.13, "that_plane's_buckling_A": 0.02, "outermost_non-metals'_heights_beyond_those_cations_A": {"O": [0.05, 0.06]}, "contacts_from_the_film_to_the_electrode": [{"pair": "O–Rh", "per_nm2": 12.7, "shortest_and_mean_A": [2.07, 2.08]}, {"pair": "Nb–Rh", "per_nm2": 25.4, "shortest_and_mean_A": [2.91, 2.91]}], "Bader_charge_of_the_electrode's_nearer_half_e_per_nm2": 0.3, "outermost_non-metals'_mean_Bader_charges_e": {"O": -1.15}, "search": "Of 4 structures relaxed on PET-MAD, no other was distinct and low enough to try in DFT."}, "top": {"outermost_cations_to_the_electrode's_first_plane_A": 2.56, "that_plane's_buckling_A": 0.3, "outermost_non-metals'_heights_beyond_those_cations_A": {"O": [0.2]}, "contacts_from_the_film_to_the_electrode": [{"pair": "O–Rh", "per_nm2": 6.3, "shortest_and_mean_A": [2.21, 2.21]}, {"pair": "K–Rh", "per_nm2": 31.7, "shortest_and_mean_A": [2.71, 3.5]}], "Bader_charge_of_the_electrode's_nearer_half_e_per_nm2": 0.57, "outermost_non-metals'_mean_Bader_charges_e": {"O": -1.12}, "search": "PET-MAD relaxed 4 structures, and DFT tried 2. In J/m² over the chosen one, as the mean of both polarities, they had 0.00, 0.31 in r²SCAN+rVV10, roughly, and 0.00, 0.17 on PET-MAD."}}, "r²SCAN+rVV10_structure": {"formula": "Nb8O24K8Rh10", "cell_A": [[3.97, 0.0, 0.0], [0.0, 3.97, 0.0], [0.0, 1.985, 42.021]], "atoms_x_y_z_A": "Rh 1.98 1.98 -3.96; Rh 0.00 0.00 -3.92; Rh 0.00 1.98 -2.14; Rh 1.98 0.00 -2.12; O 0.00 1.98 -0.06; O 1.98 0.00 -0.05; Nb 1.98 1.98 0.00; O 1.98 1.98 1.89; K 0.00 0.00 2.03; O 1.98 0.00 3.93; O 0.00 1.98 3.93; Nb 1.98 1.98 4.08; O 1.98 1.98 5.95; K 0.00 0.00 6.05; O 1.98 0.00 7.99; O 0.00 1.98 7.99; Nb 1.98 1.98 8.14; O 1.98 1.98 10.00; K 0.00 0.00 10.10; O 1.98 0.00 12.05; O 0.00 1.98 12.05; Nb 1.98 1.98 12.20; O 1.98 1.98 14.06; K 0.00 0.00 14.16; O 1.98 0.00 16.10; O 0.00 1.98 16.11; Nb 1.98 1.98 16.26; O 1.98 1.98 18.12; K 0.00 0.00 18.22; O 1.98 0.00 20.16; O 0.00 1.98 20.16; Nb 1.98 1.98 20.31; O 1.98 1.98 22.18; K 0.00 0.00 22.27; O 0.00 1.98 24.21; O 1.98 0.00 24.22; Nb 1.98 1.98 24.37; O 1.98 1.98 26.23; K 0.00 0.00 26.31; O 1.98 0.00 28.26; O 0.00 1.98 28.26; Nb 1.98 1.98 28.43; K 0.00 0.00 30.10; O 1.98 1.98 30.30; Rh 1.98 1.98 32.51; Rh 0.00 0.00 32.81; Rh 0.00 1.98 34.41; Rh 1.98 0.00 34.43; Rh 1.98 1.98 36.26; Rh 0.00 0.00 36.27"}}, "polarised_downwards": {"outcome": "Its polarisation reversed.", "between_the_outermost_cation_planes_A": 30.09, "barriers_at_the_bottom_and_top_eV": {"HSE06's edges on r²SCAN+rVV10's line-up": {"for_electrons": [0.43, 0.34], "for_holes": [2.48, 2.57]}, "r²SCAN+rVV10": {"for_electrons": [0.21, 0.12], "for_holes": [1.77, 1.86]}, "PBEsol": {"for_electrons": [0.08, -0.04], "for_holes": [1.48, 1.59]}, "LDA": {"for_electrons": [0.07, -0.06], "for_holes": [1.45, 1.58]}, "RPBE": {"for_electrons": [0.12, -0.01], "for_holes": [1.53, 1.65]}, "TASK": {"for_electrons": [0.37, 0.22], "for_holes": [2.07, 2.22]}, "PBEsol_on_a_finer_k-mesh": {"for_electrons": [0.08, 0.01], "for_holes": [1.47, 1.54]}, "r²SCAN+rVV10_with_spin": {"for_electrons": [0.21, 0.09], "for_holes": [1.78, 1.89]}}, "upward_field_in_the_film_MV_per_cm": {"r²SCAN+rVV10": -0.3, "PBEsol": -0.4, "LDA": -0.4, "RPBE": -0.4, "TASK": -0.5}, "r²SCAN+rVV10_in_the_middle": {"upward_polarisation_of_its_structure_at_no_field_uC_per_cm2": 35.8, "upward_displacement_field_uC_per_cm2": 35.7, "strain_across_the_film_percent": -0.2}, "r²SCAN+rVV10_cation_planes_from_the_bottom": {"height_A": [0.0, 2.03, 4.07, 6.04, 8.13, 10.09, 12.18, 14.14, 16.24, 18.2, 20.29, 22.25, 24.34, 26.29, 28.41, 30.09], "cations'_offset_above_their_layer's_anions_A": [0.05, 0.14, 0.15, 0.1, 0.15, 0.1, 0.15, 0.1, 0.15, 0.1, 0.15, 0.1, 0.15, 0.08, 0.17, -0.19], "that_offset_in_the_bulk_A": [-0.16, -0.11, -0.16, -0.11, -0.16, -0.11, -0.16, -0.11, -0.16, -0.11, -0.16, -0.11, -0.16, -0.11, -0.16, -0.11], "states_at_the_Fermi_level_per_eV_and_cation": [0.13, 0.0038, 0.0063, 0.00013, 0.00047, 6.2e-06, 4.8e-05, 5.9e-07, 3.9e-05, 1.1e-06, 0.00035, 1.1e-05, 0.0037, 0.00034, 0.056, 0.045], "cations'_mean_Bader_charge_e": [2.57, 0.83, 2.84, 0.83, 2.85, 0.83, 2.85, 0.83, 2.85, 0.83, 2.85, 0.83, 2.84, 0.83, 2.81, 0.78]}, "r²SCAN+rVV10_interfaces": {"bottom": {"outermost_cations_to_the_electrode's_first_plane_A": 2.12, "that_plane's_buckling_A": 0.02, "outermost_non-metals'_heights_beyond_those_cations_A": {"O": [0.05, 0.05]}, "contacts_from_the_film_to_the_electrode": [{"pair": "O–Rh", "per_nm2": 12.7, "shortest_and_mean_A": [2.07, 2.07]}, {"pair": "Nb–Rh", "per_nm2": 25.4, "shortest_and_mean_A": [2.9, 2.91]}], "Bader_charge_of_the_electrode's_nearer_half_e_per_nm2": 0.28, "outermost_non-metals'_mean_Bader_charges_e": {"O": -1.15}, "search": "Of 4 structures relaxed on PET-MAD, no other was distinct and low enough to try in DFT."}, "top": {"outermost_cations_to_the_electrode's_first_plane_A": 2.56, "that_plane's_buckling_A": 0.3, "outermost_non-metals'_heights_beyond_those_cations_A": {"O": [0.19]}, "contacts_from_the_film_to_the_electrode": [{"pair": "O–Rh", "per_nm2": 6.3, "shortest_and_mean_A": [2.22, 2.22]}, {"pair": "K–Rh", "per_nm2": 31.7, "shortest_and_mean_A": [2.71, 3.5]}], "Bader_charge_of_the_electrode's_nearer_half_e_per_nm2": 0.56, "outermost_non-metals'_mean_Bader_charges_e": {"O": -1.12}, "search": "PET-MAD relaxed 4 structures, and DFT tried 2. In J/m² over the chosen one, as the mean of both polarities, they had 0.00, 0.31 in r²SCAN+rVV10, roughly, and 0.00, 0.17 on PET-MAD."}}, "r²SCAN+rVV10_structure": {"formula": "K8O24Nb8Rh10", "cell_A": [[3.97, 0.0, 0.0], [0.0, 3.97, 0.0], [0.0, 1.985, 42.004]], "atoms_x_y_z_A": "Rh 1.98 0.00 -5.75; Rh 0.00 1.98 -5.74; Rh 1.98 1.98 -3.95; Rh 0.00 0.00 -3.91; Rh 0.00 1.98 -2.13; Rh 1.98 0.00 -2.12; O 1.98 0.00 -0.05; O 0.00 1.98 -0.05; Nb 1.98 1.98 0.00; O 1.98 1.98 1.89; K 0.00 0.00 2.03; O 1.98 0.00 3.93; O 0.00 1.98 3.93; Nb 1.98 1.98 4.07; O 1.98 1.98 5.94; K 0.00 0.00 6.04; O 1.98 0.00 7.98; O 0.00 1.98 7.98; Nb 1.98 1.98 8.13; O 1.98 1.98 9.99; K 0.00 0.00 10.09; O 1.98 0.00 12.03; O 0.00 1.98 12.03; Nb 1.98 1.98 12.18; O 1.98 1.98 14.05; K 0.00 0.00 14.14; O 0.00 1.98 16.08; O 1.98 0.00 16.09; Nb 1.98 1.98 16.24; O 1.98 1.98 18.10; K 0.00 0.00 18.20; O 1.98 0.00 20.14; O 0.00 1.98 20.14; Nb 1.98 1.98 20.29; O 1.98 1.98 22.16; K 0.00 0.00 22.25; O 1.98 0.00 24.19; O 0.00 1.98 24.19; Nb 1.98 1.98 24.34; O 1.98 1.98 26.21; K 0.00 0.00 26.29; O 1.98 0.00 28.24; O 0.00 1.98 28.24; Nb 1.98 1.98 28.41; K 0.00 0.00 30.09; O 1.98 1.98 30.28; Rh 1.98 1.98 32.50; Rh 0.00 0.00 32.80; Rh 0.00 1.98 34.40; Rh 1.98 0.00 34.42"}}, "notes_on_the_results": {"doubts": ["With the film polarised upwards, a finer k-mesh moves PBEsol's barriers by up to 0.060 eV (3.9% of its gap), and the voltage across the film from -0.139 to -0.087 V (by 37%).", "With the film polarised upwards, in r²SCAN+rVV10 a band edge at a face is within 0.3 eV of the Fermi level or past it, so carriers may spill into the film and screen it more than they would with the true gap.", "With the film polarised downwards, it didn't keep its starting state throughout. Its polarisation reversed.", "With the film polarised downwards, in r²SCAN+rVV10 a band edge at a face is within 0.3 eV of the Fermi level or past it, so carriers may spill into the film and screen it more than they would with the true gap."]}, "run_times": ["r²SCAN+rVV10 relaxation of the film's bulk crystal in VASP (5 atoms): 540 s on 32 vCPUs (AMD EPYC).", "r²SCAN+rVV10, PBEsol, LDA, RPBE, TASK band edges of the film's bulk crystal in VASP (5 atoms): 44 s on 32 vCPUs (AMD EPYC).", "HSE06 band edges of the film's bulk crystal in VASP (5 atoms): 736 s on 32 vCPUs (AMD EPYC).", "r²SCAN+rVV10 Berry phases and PBEsol optical permittivity of the film's bulk crystal in VASP (5 atoms): 486 s on 32 vCPUs (AMD EPYC).", "r²SCAN+rVV10 relaxation of an electrode's bulk crystal in VASP (4 atoms): 387 s on 16 vCPUs (AMD EPYC).", "search for an interface's structure with the learned potential PET-MAD, 4 runs (27 to 28 atoms): 26 to 30 s each on 8 vCPUs (AMD EPYC).", "first relaxation of a capacitor with the learned potential PET-MAD, 4 runs (32 to 50 atoms): 12 to 16 s each on 8 vCPUs (AMD EPYC, Intel Xeon).", "r²SCAN+rVV10 relaxation of a capacitor in VASP, with steps from PET-MAD, 4 runs (32 to 50 atoms): 422 to 2,303 s each on 32 vCPUs (AMD EPYC, Intel Xeon).", "r²SCAN+rVV10 single point of a capacitor in VASP, with Bader charges by critic2, 2 runs (50 atoms): 378 to 430 s each on 32 vCPUs (AMD EPYC).", "PBEsol, LDA, RPBE single points of a capacitor in VASP, 2 runs (50 atoms): 473 to 543 s each on 32 vCPUs (AMD EPYC, Intel Xeon).", "PBEsol single point of a capacitor in VASP, 2 runs (50 atoms): 276 to 361 s each on 32 vCPUs (AMD EPYC).", "r²SCAN+rVV10 single point of a capacitor with spin in VASP, 2 runs (50 atoms): 1,114 to 1,433 s each on 32 vCPUs (AMD EPYC, Intel Xeon).", "TASK single point of a capacitor in VASP, 2 runs (50 atoms): 480 to 628 s each on 32 vCPUs (AMD EPYC, Intel Xeon).", "r²SCAN+rVV10 band edges and Berry phase of a crystal that repeats the film's middle in VASP, 2 runs (5 atoms): 74 to 78 s each on 32 vCPUs (AMD EPYC, Intel Xeon)."]}